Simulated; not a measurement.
{"formula": "Co2PdGe2", "space_group": "P4/mbm", "property": "electric field gradients and quadrupole couplings", "method": {"name": "r²SCAN", "program": "our DFT code", "known_error": "In our tests on 74 crystals, none a known magnet or with a U, 83 quadrupole couplings lay typically 10% from the measured ones, but small ones can be far off, and in four salts with nearly degenerate d orbitals Fe's Mössbauer splittings were mostly 1.6 to 3 times too large."}, "notes": ["The gradients are for atoms at rest. Vzz is the tensor's principal value of largest size. A coupling is the size of eQVzz/h, for the isotope's tabulated quadrupole moment Q (Stone, IAEA, INDC(NDS)-0833, 2021).", "The gradient at Pd is what is left of large parts that cancel. In our repeats of gradients over 0.3 × 10²¹ V/m² that passed our other checks, our DFT code's and VASP's sizes differed by over a quarter at 3 of 36 sites of Pd and 12 of 55 of Pt.", "The gradients are those of the magnetic state, whose order, uneven filling of the orbitals or slight distortion can give a site a gradient or an asymmetry that the structure's symmetry forbids. Where it makes a site's atoms differ, the largest is given. An NQR line leaves out the hyperfine field of that order, which would split it.", "The remaining notes are on the crystal's structure and ground state.", "r²SCAN puts the magnetic metals Cr, Fe and Co too low in energy beside many of their compounds, so one that has been made can seem unstable, most of all where that element is among its competing phases.", "r²SCAN can give a metal moments that are too large, or that the real one lacks, and can choose the wrong order."], "caution": "Some of these results are doubtful; see the notes after them.", "structure": {"cell": {"a": 6.799, "c": 2.756}, "sites": [["Co", "4g", 0.1401, 0.6401, 0], ["Pd", "2b", 0, 0, 0.5], ["Ge", "4h", 0.3458, 0.8458, 0.5]], "relaxed_in": "r²SCAN", "starting_structure": "a calculated one from the Alexandria database"}, "values": {"sites": {"Co": {"Vzz_1e21_V_per_m2": 2.16, "asymmetry": 0.66, "Vzz_axis": "along c", "isotope": "59Co", "quadrupole_coupling_size_MHz": 21.9, "highest_NQR_line_MHz": 4.48}, "Pd": {"Vzz_1e21_V_per_m2": -6.1, "asymmetry": 0.0, "isotope": "105Pd", "quadrupole_coupling_size_MHz": 97.3, "highest_NQR_line_MHz": 29.2}, "Ge": {"Vzz_1e21_V_per_m2": 5.45, "asymmetry": 0.87, "isotope": "73Ge", "quadrupole_coupling_size_MHz": 25.8, "highest_NQR_line_MHz": 4.03}}}, "ground_state": {"method": "r²SCAN", "program": "our DFT code", "energy_above_hull_meV_per_atom": 141, "magnetic_order": "antiferromagnetic"}, "notes_on_the_results": {"notes": ["By Löwdin's projections, Co's d orbitals hold 8.04 electrons, and dxy + dx²−y² − (dxz + dyz)/2 − dz² is +0.14, with z along the axis of Vzz. These counts move charge from anions to cations, so they compare only between sites with like neighbours, and to about 0.03 electron. A positive imbalance makes Vzz more positive, but uneven p orbitals, which aren't counted, often outweigh it.", "At Pd and Ge, a coarser mesh of k-points may change the gradient by up to a quarter, or by 0.04 × 10²¹ V/m² where it is small.", "Where the asymmetry is near 1, Vzz's sign and axis say little."]}, "run_times": {"this_property": ["Our DFT code, r²SCAN single point with electric field gradients, 2 runs (10 atoms, spin-polarised): 1.8 min (1,470 k-points) and 3.2 min (3,078 k-points) on 16 vCPUs (AMD EPYC).", "Our DFT code, r²SCAN single point (10 atoms, 650 k-points, spin-polarised): 84 s on 16 vCPUs (AMD EPYC).", "Together these used 1.7 vCPU-hours."]}}